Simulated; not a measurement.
{"formula": "SrRu2O8", "space_group": "R-3", "property": "relaxed structure and formation energy", "method": {"name": "r²SCAN", "program": "dft", "known_error": "On oxides and halides in our tests, it missed measured formation enthalpies by 0.07 eV per atom and volumes by 1% on average. Its competing phases and elements may have used any of our builds. Put on one zero, their energies agreed within 0.13 meV per atom in nine of ten, but about one magnetic run in fifty ended in another state."}, "notes": ["The hull is built from a list of measured and predicted phases of these elements, in the same method. Most of those were relaxed by a learned potential and then loosely by DFT, which in a few left the potential's cell as it was.", "In our tests the cohesive energies of 22 transition metals missed by 0.4 eV per atom on average, and a compound carries its elements' errors in proportion.", "A label such as O1 counts that element's sites, in the structure's order.", "The formation energy is relative to fcc Sr (ferromagnetic in r²SCAN, unlike the real metal; the moments lower that metal by about 8 meV per Sr atom), hcp Ru and O₂ molecules.", "Without a U, r²SCAN can turn an insulating oxide or halide with moments into a metal.", "The calculation leaves out spin–orbit coupling, which is strong on Ru, and can change or remove the moments, and with them the order and any gap.", "r²SCAN can give a metal moments that are too large, or that the real one lacks, and can choose the wrong order."], "caution": "Some of these results are doubtful; see the notes after them.", "structure": {"cell": {"a": 6.955, "c": 12.511}, "sites": [["Sr", "3a", 0, 0, 0], ["Ru", "6c", 0, 0, 0.3394], ["O", "6c", 0, 0, 0.202], ["O", "18f", 0.0586, 0.2556, 0.6119]], "relaxed_in": "r²SCAN", "before_relaxation": {"source": "a calculated one from the Alexandria database", "space_group": "C2/c", "cell": {"a": 12.677, "b": 5.716, "c": 10.621, "beta": 106.56}, "sites": [["Sr", "4e", 0, 0.0596, 0.25], ["Ru", "8f", 0.1577, 0.4827, 0.5664], ["O", "8f", 0.094, 0.4522, 0.3977], ["O", "8f", 0.1132, 0.2546, 0.6484], ["O", "8f", 0.1154, 0.2506, 0.1173], ["O", "8f", 0.199, 0.0147, 0.4039]]}}, "values": {"formation_energy_eV_per_atom": -1.284, "energy_above_hull_meV_per_atom": 84, "cohesive_energy_eV_per_atom": 4.66, "band_gap_eV": 0.0, "states_at_fermi_level_per_eV_per_atom": 0.57, "unenhanced_sommerfeld_coefficient_mJ_per_K2_per_mol_of_atoms": 1.34, "density_g_per_cm3": 3.97, "volume_Å3_per_atom": 15.88, "magnetic_order": "ferromagnetic", "kind_of_order_is_decided_in_this_method": true, "net_moment_μB_per_formula_unit": 2.0, "dimensions_of_bonding": 3, "is_polar": false, "nearest_neighbours_Å": {"Ru–O": 1.72, "Sr–O": 2.53}, "neighbours": {"Sr": "8 O (2 at 2.53 and 6 at 2.61 Å) [SrO₈ cube]", "Ru": "4 O at 1.72 Å [RuO₄ tetrahedron]", "O1": "1 Ru at 1.72 Å and 1 Sr at 2.53 Å", "O2": "1 Ru at 1.72 Å and 1 Sr at 2.61 Å"}, "lowest_mixture_of_other_formulas": [{"formula": "SrRu2O6", "space_group": "P-31m", "share_of_atoms": 0.818, "formation_energy_eV_per_atom": -1.666, "structure_is_from": "the Materials Project"}, {"formula": "O2", "space_group": "C2/m", "share_of_atoms": 0.182, "formation_energy_eV_per_atom": -0.028, "structure_is_from": "the Materials Project"}], "energy_above_that_mixture_meV_per_atom": 84}, "notes_on_the_results": {"notes": ["DFT reaches this structure both by itself and after a learned potential has taken the relaxation's first steps. No distortion of lower symmetry was looked for, except any that an order of spins or orbitals brings, so the crystal may be unstable against one.", "The states at the Fermi level are averaged over about 0.1 eV. Its bands overlap so little that this average may be what gives it most of them, so they and the Sommerfeld coefficient are only rough.", "The crystal's relaxation began in space group C2/c with 22 atoms in the primitive cell, and didn't keep that symmetry, though it ended within 0.03 Å of some that it had lacked.", "Through its 8 O, Sr shares corners with 8 Ru. Through its 4 O, Ru shares corners with 4 Sr.", "Another structure of this formula, one from Alexandria in space group C2/c, lies 11 meV per atom above the crystal.", "Any gap is under 0.05 eV, as the valence and conduction bands touch or nearly do."]}, "run_times": {"relaxation_and_ground_state": ["The learned potential PET-MAD, first guess at the structure, which DFT may not use (22 atoms): 16 s on 4 vCPUs (Intel Xeon).", "r²SCAN single point, 2 runs (22 atoms, 30 k-points, spin-polarised): 21 to 23 s each on 4 vCPUs (AMD EPYC).", "r²SCAN single point, 35 runs: from 7 s (22 atoms, 100 k-points, light settings) to 2.0 min (44 atoms, 144 k-points, spin-polarised) on 16 vCPUs (AMD EPYC), summing to 18 min.", "r²SCAN relaxation, 15 runs (spin-polarised): from 19 s (22 atoms, 120 k-points, 2 steps) to 8.4 min (44 atoms, 72 k-points, 8 steps) on 16 vCPUs (AMD EPYC), summing to 38 min.", "r²SCAN single point with band energies, 3 runs (11 atoms, 490 k-points, spin-polarised): from 21 s (bands at 141 k-points) to 40 s (bands at 684 k-points) on 16 vCPUs (AMD EPYC), summing to 84 s.", "Together these used 15 vCPU-hours."]}}